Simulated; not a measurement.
{"formula": "ZrNiSn", "space_group": "F-43m", "property": "elastic stiffness", "method": {"name": "r²SCAN, from the stresses under strains of about 1% with the atoms relaxed, at 0 K", "program": "dft", "known_error": "In our tests of r²SCAN on semiconductors and insulators without moments, the bulk modulus was typically 6% from the measured one (167 crystals), and the shear modulus 4%, mostly too high (57)."}, "notes": ["The constants are the independent ones, in Voigt's notation.", "The first three moduli are a polycrystal's, as Hill's means of Reuss's and Voigt's bounds, and they give the sound speeds and the Debye temperature. The hydrostatic bulk modulus is a single crystal's, in the limit of zero pressure. The minimum conductivity is Cahill's estimate of what vibrations alone would carry in the same solid fully disordered, at high temperature, and isn't the crystal's.", "An elastically stable crystal can still have unstable vibrations.", "The values leave out spin–orbit coupling.", "The remaining notes are on the crystal's structure and ground state.", "In an intermetallic compound, boride, carbide or silicide of a transition metal, the gap in r²SCAN can be too wide as well as too narrow."], "caution": "The crystal's structure or ground state is in some doubt; see the notes after the results.", "values": {"bulk_modulus_GPa": 132, "shear_modulus_GPa": 80.9, "young_modulus_GPa": 202, "poisson_ratio": 0.25, "elastically_stable": true, "elastic_constants_GPa": {"C11": 257, "C12": 69.5, "C44": 73.4}, "density_g_per_cm3": 7.81, "hydrostatic_bulk_modulus_GPa": 132, "bulk_modulus_bounds_GPa": [132, 132], "shear_modulus_bounds_GPa": [80.4, 81.5], "universal_anisotropy_index": 0.07, "bulk_over_shear_modulus": 1.63, "young_moduli_along_x_y_z_GPa": [227, 227, 227], "linear_compressibilities_along_x_y_z_per_TPa": [2.53, 2.53, 2.53], "longitudinal_sound_speed_km_per_s": 5.54, "transverse_sound_speed_km_per_s": 3.22, "mean_sound_speed_km_per_s": 3.57, "debye_temperature_K": 398, "minimum_lattice_thermal_conductivity_W_per_m_K": 0.93}, "measured": ["The measured Debye temperature is 398 K, from speeds of sound (quoted by Shastri and Pandey, arXiv:1911.05680, 2019).", "Measured: Debye temperature 398 K (from elastic constants, speeds of sound).", "Measured: Poisson's ratio 0.249 (half-Heusler, polycrystal, hot-pressed).", "Measured: Poisson's ratio 0.249 (half-Heusler, polycrystal, RUS).", "Measured: Poisson's ratio 0.262 (half-Heusler, polycrystal, RUS).", "Measured: Young's modulus 214 GPa (half-Heusler, polycrystal, PECS sintered, RUS).", "Measured: Young's modulus 187.7 GPa (half-Heusler, polycrystal, RUS).", "Measured: Young's modulus 187.7 GPa (half-Heusler, polycrystal, hot-pressed, RUS).", "Measured: density 7.81 g/cm³ (MgAgAs type, X-ray density, X-ray powder diffraction).", "Measured: shear modulus 85 GPa (half-Heusler, isotropic polycrystal, printed as c44, RUS).", "Measured: shear modulus 75.1 GPa (half-Heusler, isotropic polycrystal, printed as c44, RUS)."], "structure": {"cell": {"a": 6.114}, "sites": [["Zr", "4a", 0, 0, 0], ["Ni", "4c", 0.25, 0.25, 0.25], ["Sn", "4b", 0.5, 0.5, 0.5]], "relaxed_in": "r²SCAN", "starting_structure": "a calculated one from the Materials Project"}, "ground_state": {"method": "r²SCAN", "program": "dft", "energy_above_hull_meV_per_atom": 0, "magnetic_order": "none"}, "notes_on_the_results": {"notes": ["The remaining notes are on the crystal's structure and ground state.", "Learned potentials relaxed some other structures of this formula and put them higher, and DFT didn't calculate them, so one may still be lower."]}, "run_times": {"this_property": ["r²SCAN relaxation in a fixed cell for the elastic constants, 2 runs (3 atoms, 1,024 k-points, 3 steps): 14 to 71 s each on 4 vCPUs."]}}